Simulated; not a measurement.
{"formula": "Cs2Hg3S4", "space_group": "Ibam", "property": "an insulator's quasiparticle gap, as photoemission measures it", "method": {"name": "G₀W₀, starting from the crystal as relaxed in r²SCAN+rVV10", "program": "dft", "settings": {"start": "r²SCAN"}, "as_run": ["G₀W₀ from r²SCAN, by the DFT code, on the structure that r²SCAN+rVV10 relaxed in the DFT code, with the screening's full dependence on frequency and without spin–orbit coupling or phonons."], "by_quantity": ["band gap, least direct gap: G₀W₀ from r²SCAN"], "in_general": "One step of many-body perturbation theory corrects a starting functional's band edges for screened exchange and correlation. Excitons, phonons and spin–orbit coupling, which usually lower absorption edges, are left out. Started from r²SCAN it averaged 0.1 eV above 24 simple solids' measured gaps, and started from HSE06 0.3, scattering by 0.2. From r²SCAN, shallow filled d levels left gaps too narrow, by 1.4 eV in CuCl and 0.5 in ZnO, probably partly because our basis is incomplete. The DFT code calculates the quasiparticle levels. Our own scripts extrapolate them in plane waves and k-points, interpolate the corrections onto the crystal's denser bands, and for heavy atoms may estimate spin–orbit coupling from its effect in r²SCAN."}, "notes": ["G₀W₀ from r²SCAN, by the DFT code, on the structure that r²SCAN+rVV10 relaxed in the DFT code, with the screening's full dependence on frequency and without spin–orbit coupling or phonons."], "values": {"band_gap_by_G₀W₀_from_r²SCAN_in_eV": 3.3, "least_direct_gap_by_G₀W₀_from_r²SCAN_in_eV": 3.3, "excess_of_the_least_direct_gap_over_the_band_gap_by_G₀W₀_from_r²SCAN_in_eV": 0}, "structure": {"cell": {"a": 6.252, "b": 11.627, "c": 14.379}, "sites": [["Cs", "8j", 0.2407, 0.3799, 0], ["Hg", "4a", 0, 0, 0.25], ["Hg", "8g", 0, 0.3431, 0.25], ["S", "16k", 0.2215, 0.1326, 0.1414]], "relaxed_in": "r²SCAN+rVV10", "starting_structure": "a measured one from the Crystallography Open Database"}, "notes_on_the_results": {"notes": ["Band gap by G₀W₀: 3.30 eV, direct, at Γ. Other k-points, in another valley or along a flat band, lie so near an edge in energy that whether the gap is direct is too close to tell. Taken at face value, the valence band is 0.01 eV lower at a point near k = (0.26, 0, 0.11) than at Γ. Here k is in the reciprocal axes of the conventional cell.", "In r²SCAN without rVV10, G₀W₀'s two edge states lie 2.31 eV apart. With bare exact exchange in place of r²SCAN's exchange and correlation they would lie 8.8 eV apart, so screening takes back 5.5 eV. The quasiparticles' weights Z are 0.76 at the top and 0.80 at the bottom.", "Convergence: 16 k-points, with the screening and the empty bands cut off at 100 eV, give an unconverged 3.23 eV. Extrapolating the mesh, from 4 and 16 points, changes that by 0.00 eV. Extrapolating the basis, by runs with harder PAW files and cutoffs of up to 260 eV on a coarser mesh, and by a remainder that is fitted to higher cutoffs in small cells, changes it by +0.07 eV. The numerical error is about ±0.05 eV, mostly from the basis.", "Spin–orbit coupling changes r²SCAN's gap by under 0.02 eV."], "on_the_method": {"caveats": ["The numerical error is about ±0.05 eV, mostly from the basis."], "uncertainty_of_the_calculation": {"band gap": "0.05 eV"}}}, "run_times": {"this_calculation": ["G₀W₀@r²SCAN quasiparticle energies with their ground state, 3 runs (18 atoms): from 62 s (4 k-points, 1,289 bands, 100 eV screening cutoff) to 2.4 min (3 k-points, 1,379 bands, 105 eV screening cutoff) on 4 vCPUs (AMD EPYC), summing to 4.5 min.", "G₀W₀@r²SCAN quasiparticle energies with their ground state, 2 runs (18 atoms): 30 s (16 k-points, 1,289 bands, 100 eV screening cutoff) and 2.3 min (3 k-points, 2,617 bands, 165 eV screening cutoff) on 16 vCPUs.", "G₀W₀@r²SCAN quasiparticle energies with their ground state (18 atoms, 3 k-points, 5,078 bands, 260 eV screening cutoff): 2.1 min on 60 vCPUs (AMD EPYC).", "r²SCAN+rVV10 single point with band energies, 2 runs (18 atoms, 24 k-points): 11 s (bands at 1 k-point) and 16 s (bands at 4 k-points) on 4 vCPUs (AMD EPYC).", "r²SCAN single point, 2 runs (18 atoms): 14 s (24 k-points) and 23 s (80 k-points) on 4 vCPUs (AMD EPYC).", "r²SCAN single point with band energies, 2 runs (18 atoms, 24 k-points): 8 s (bands at 59 k-points) and 9 s (bands at 19 k-points) on 16 vCPUs (AMD EPYC).", "r²SCAN single point with band energies (18 atoms, 24 k-points, bands at 1 k-point): 9 s on 4 vCPUs (AMD EPYC).", "r²SCAN+SOC single point with band energies (18 atoms, 24 k-points, with a search for the band edges over many further k-points): 27 s on 16 vCPUs (Intel Xeon).", "Together these used 3.4 vCPU-hours."]}}